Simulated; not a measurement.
{"formula": "RbFe2I8", "space_group": "C2/m", "property": "magnetic ground state among collinear orders", "method": {"name": "r²SCAN+U+rVV10 (U = 2.5 eV on Fe)", "program": "dft", "known_error": "On oxides and halides with a U in our tests, it told rightly whether a magnet has a net moment or is an antiferromagnet in 158 of 184, missed measured ordered moments by 0.3 μB on average, and gave an order to 10 of 11 that really have none. Its competing phases and elements may have used any of our builds. Put on one zero, their energies agreed within 0.13 meV per atom in nine of ten, but about one magnetic run in fifty ended in another state."}, "notes": ["The moments are spins alone, and a site's is that within a sphere whose radius is about 0.4 of its atom's shortest bond.", "A label such as I1 counts that element's sites, in the structure's order.", "The values with spin–orbit coupling rest on a further run, with no atom moved and the spins started along c. All the others leave it out.", "In our tests on five chlorides and bromides, the gap in r²SCAN with a U was up to 1.5 eV too narrow.", "With spin–orbit coupling a gap in r²SCAN+U+rVV10 is usually too narrow, so it needn't be nearer the real one than the gap without."], "caution": "Some of these results are doubtful; see the notes after them.", "values": {"magnetic_order": "antiferromagnetic", "kind_of_order_is_decided_in_this_method": true, "net_moment_μB_per_formula_unit": 0.0, "site_moments_μB": {"Fe": [3.76, -3.76], "I1": [0.07, -0.07], "I2": [0.08, -0.08], "I3": [0.12, -0.12]}, "with_spin_orbit": {"sizes_of_spin_moments_μB": {"Fe": 3.75}}, "without_it_on_the_same_k_points": {"sizes_of_spin_moments_μB": {"Fe": 3.76}}, "list_of_orders": [{"order": "the ground state's order (spins opposed in all of the Fe–Fe pairs at 6.25 Å, all at 6.27 Å and all at 6.60 Å)", "energy_meV_per_magnetic_atom": -10.9}, {"order": "spins opposed in none of the Fe–Fe pairs at 6.25 Å, all at 6.27 Å and none at 6.60 Å", "energy_meV_per_magnetic_atom": -8.4}, {"order": "spins opposed in none of the Fe–Fe pairs at 6.25 Å, half at 6.27 Å and all at 6.60 Å", "energy_meV_per_magnetic_atom": -7.3}, {"order": "spins opposed in all of the Fe–Fe pairs at 6.25 Å, half at 6.27 Å and none at 6.60 Å", "energy_meV_per_magnetic_atom": -6.0}, {"order": "parallel spins", "energy_meV_per_magnetic_atom": 0}]}, "structure": {"cell": {"a": 13.333, "b": 11.973, "c": 6.611, "beta": 101.23}, "sites": [["Rb", "2a", 0, 0, 0], ["Fe", "4i", 0.2385, 0, 0.6253], ["I", "4i", 0.2663, 0, 0.2561], ["I", "4i", 0.4347, 0, 0.7742], ["I", "8j", 0.1485, 0.1764, 0.7059]], "relaxed_in": "r²SCAN+U+rVV10 (U = 2.5 eV on Fe)", "starting_structure": "a calculated one from the Alexandria database"}, "ground_state": {"method": "r²SCAN+U+rVV10", "program": "dft", "energy_above_hull_meV_per_atom": 150}, "notes_on_the_results": {"notes": ["By their coarse meshes of k-points, the list's energies can be several meV off.", "The crystal's relaxation moved far from the starting structure.", "Spins are opposed in all of the Fe–Fe pairs at 6.23 Å and in all at 6.25 Å. The spins form (001) layers 1.6 to 4.9 Å apart, two up and two down. With its spins parallel, the net moment is 9.00 μB per formula unit, which counts the spin outside the spheres too.", "This is the lowest state found from 18 collinear starts. The list's distances and energies, per Fe, are from rougher runs with fewer k-points, on the structure relaxed from parallel spins. With the two compared states relaxed and with the full k-points, this state lies 11.6 meV per Fe below parallel spins. The list leaves out further states, from −5.5 up.", "The ground state's band edges weren't searched for again with spin–orbit coupling, so its gap with that may be too wide."]}}